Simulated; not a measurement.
{"material": "amorphous SiO₂/largely crystalline HfO₂ with an oxide layer of Gd, at 3.6×10¹⁴ cations/cm²", "family": "thinner and thicker dipole layers between amorphous silica and largely crystalline hafnia", "design": {"dopant": "Gd", "codopant": null, "share": 50, "cations": 4}, "added_cations_1e14_per_cm2": {"Gd": 3.63}, "method": "Learned potentials made this structure. NEP89 quenched the two films, and PET-MAD relaxed them, and then, with every mass set to 25 u, melted the middle of the stack at 5000 K, held it at 3200 K for 4.5 ps, cooled it to 1400 K in 9 ps and then to 100 K, and relaxed it. r²SCAN in VASP at 420 eV (PAW, Γ point, dipole correction) then relaxed it for up to 12 steps, towards 0.12 eV/Å. Atoms tagged 0 stayed where the potentials put them, and those tagged 2 moved as one body. A threshold shift is the vacuum step of a blank, which is the same stack with a layer of HfO₂, less this stack's. The learned potential is poor for open 4f shells, so it melted Y in place of Gd, and only the DFT relaxation tells the two apart. There Gd is trivalent, with its 4f electrons held in the core, so their levels are left out of the gap. Our DFT code has no PAW file of Eu, Gd or Yb with 4f in the core, so VASP calculated these cells. The undoped ones are our DFT code's. The blank's layer has as many cations as this one. What HSE06 adds to the blank is taken from a blank with eight. No cell was tested for whether bonds still join the silica to the hafnia.", "check_against_measurements": "At this dose the method failed its check. With La, Al and Y, mean shifts from the blank were 0.165 V off, where predicting no shift gives 0.166, though the three came out in the measured order. From the stack with no layer, which wasn't the check's zero, they were 0.05 V off. The measured values were interpolated or scaled from other doses, and the other elements and quantities are unchecked at this one. Measured with Gd alone, in other stacks: about −0.35 V from a cap of unknown dose, though +0.11 V without the gate's silicon overlayer (Caraveo-Frescas et al., Applied Physics Letters, 2012).", "limits": "There is no silicon channel, gate metal or fixed charge, and the layer was put at the interface by hand. The potentials have no explicit long-range electrostatics. PET-MAD's energies favour large dipoles more than r²SCAN's do, so it probably exaggerates differences between layers. The slab's free faces can set its gap. The melt's height is fixed by an assumed volume for each oxide, which the added thickness mostly repeats.", "note": "This is one small glass. Its step scatters from glass to glass by 0.6 to 1.2 V, depending on the layer, so only the mean of many is a prediction. A state's shares are of its weight inside VASP's PAW spheres, and another division would give other shares.", "zero_of_the_shifts": "The blank only adds HfO₂ to HfO₂, which should shift nothing, yet its vacuum step lies 0.21 ± 0.05 V from that of the stack with no layer, for an unknown cause. So the zero of these shifts is unsure by about that much, and those from the blank were mostly more negative than the measured ones.", "threshold_shift_of_all_cells_V": {"mean": -0.266, "standard_error": 0.08, "cells": 127, "mean_from_the_stack_with_no_layer": -0.051}, "r2SCAN": {"vacuum_step_hafnia_less_silica_eV": -1.035, "slab_gap_eV": 4.56, "highest_filled_state_shares": {"Si": 0.0, "O": 0.95, "Hf": 0.05, "Gd": 0.0}, "lowest_empty_state_shares": {"Si": 0.0, "O": 0.14, "Hf": 0.85, "Gd": 0.0}, "threshold_shift_V": -0.406, "largest_force_left_eV_per_angstrom": 0.739, "dopants": {"Gd": {"effective_coordination_number": 5.27, "oxygen_bond_angstrom": 2.284, "share_of_its_oxygens_on_Si": 0.56, "share_of_its_oxygens_on_Hf": 0.67}}, "Si_O_Si_bridges": 40, "oxygens_on_one_Si": 16, "O_O_bonds": 0}, "structure_from_the_learned_potentials": {"cell_angstrom": [10.5, 10.5, 28.0], "elements": "Si Si Si O O Si O Si O O O O O Si O Si O Si O O O Si O O Si O O O O O Si Si Si O Si Si O Si O O O O Si O Si O O O O O Si Si O O O Si Si O O O Si O O Si O O O O O O O O O O Hf O Hf Hf Hf O O Hf O O O O O O Hf Hf O Hf Hf O O Hf Hf O O Hf Hf Hf O O O Hf O Hf O Hf Hf O O O O O Hf O O Hf O O O O O O O O O O Hf O O O O O Hf O O Hf O O O Hf O O O Gd O O Gd Gd Gd O", "tags": "0111111110000101010111011111001000110011111001111100000000010000100101112111222211211221122121221212212121112212111211221111212112112221212222211111111111", "positions_angstrom": [[6.223, 4.49, 6.595], [6.071, 4.261, 9.697], [8.351, 2.845, 11.059], [2.506, 2.528, 11.63], [9.582, 5.494, 17.372], [0.958, 5.635, 10.921], [0.98, 4.818, 9.528], [7.678, 7.131, 13.79], [0.191, 4.934, 12.163], [4.187, 0.811, 5.945], [7.568, 8.087, 6.046], [6.368, 3.982, 8.123], [7.666, 4.291, 5.847], [8.185, 4.845, 18.023], [9.73, 7.758, 7.528], [1.848, 1.733, 12.899], [4.166, 2.169, 8.139], [2.712, 10.03, 14.465], [9.373, 4.705, 7.782], [1.124, 8.544, 18.811], [2.695, 0.353, 13.046], [4.136, 2.592, 11.345], [4.89, 8.663, 6.4], [5.559, 6.791, 17.022], [9.467, 4.637, 13.196], [4.709, 7.347, 10.793], [7.066, 7.042, 12.236], [6.93, 3.096, 10.364], [3.679, 10.112, 8.238], [10.27, 10.38, 7.255], [6.95, 9.436, 9.05], [9.988, 9.17, 8.269], [6.169, 7.696, 6.855], [6.127, 0.39, 8.42], [6.308, 7.284, 10.805], [3.391, 7.081, 11.687], [9.416, 6.224, 5.498], [9.2, 7.764, 5.993], [9.52, 3.244, 9.997], [2.514, 5.786, 11.284], [8.252, 3.968, 12.305], [0.262, 1.417, 12.99], [1.0, 8.566, 10.536], [8.571, 9.499, 8.946], [10.389, 3.931, 8.794], [6.746, 8.894, 10.588], [8.331, 1.351, 11.566], [6.553, 5.773, 10.13], [0.306, 7.074, 10.578], [2.002, 2.513, 14.358], [9.216, 4.729, 6.152], [3.746, 9.859, 6.618], [6.428, 7.874, 8.479], [5.076, 3.48, 5.99], [2.205, 9.547, 6.078], [0.645, 10.102, 5.922], [0.906, 2.618, 6.252], [0.977, 9.071, 8.889], [0.717, 1.18, 5.45], [4.616, 3.932, 10.453], [3.995, 2.358, 6.519], [5.842, 6.102, 6.557], [2.51, 2.918, 6.127], [4.596, 0.791, 8.901], [4.491, 1.218, 10.475], [0.59, 2.769, 7.872], [10.373, 3.712, 5.576], [2.466, 8.364, 11.252], [10.183, 8.895, 5.227], [8.894, 6.043, 13.788], [4.778, 2.828, 12.853], [2.795, 8.466, 14.261], [9.836, 4.733, 20.951], [2.824, 0.934, 17.272], [10.467, 1.847, 15.098], [6.466, 9.412, 16.857], [1.087, 0.598, 21.244], [6.336, 8.506, 22.341], [2.832, 3.26, 22.343], [6.336, 9.98, 20.952], [8.471, 3.447, 18.781], [9.898, 1.931, 18.622], [6.336, 2.007, 20.758], [1.083, 0.764, 19.088], [8.21, 8.581, 14.309], [4.584, 1.963, 22.716], [1.086, 1.968, 22.716], [4.7, 0.909, 19.106], [6.426, 2.315, 18.613], [9.836, 3.262, 22.343], [2.837, 9.983, 20.958], [9.916, 7.407, 18.488], [6.333, 3.258, 22.343], [8.895, 0.56, 14.852], [1.086, 7.216, 22.717], [9.839, 8.51, 22.345], [4.65, 10.292, 17.297], [2.836, 2.01, 20.758], [9.868, 0.475, 17.133], [4.586, 0.596, 21.243], [4.584, 5.844, 21.237], [8.49, 9.553, 16.271], [6.339, 7.256, 20.754], [2.843, 6.114, 16.998], [8.082, 1.963, 22.714], [1.234, 9.987, 17.359], [6.401, 6.558, 14.57], [2.972, 2.285, 18.721], [8.087, 7.213, 22.71], [1.085, 5.849, 21.24], [6.34, 7.756, 18.561], [1.082, 4.41, 22.77], [8.024, 1.01, 19.059], [1.184, 3.364, 19.018], [4.056, 6.515, 13.088], [4.584, 4.404, 22.764], [1.16, 4.606, 17.511], [1.119, 6.046, 18.996], [9.842, 2.012, 20.76], [2.837, 8.508, 22.343], [4.091, 0.088, 15.208], [6.752, 4.342, 17.393], [8.244, 8.526, 18.336], [3.021, 8.844, 17.012], [8.084, 4.406, 22.766], [7.91, 6.092, 19.061], [9.838, 9.983, 20.956], [4.659, 8.775, 18.851], [2.944, 3.594, 17.055], [6.335, 4.73, 20.951], [2.94, 7.481, 18.606], [0.056, 2.94, 16.842], [4.587, 7.211, 22.71], [2.835, 7.26, 20.756], [9.847, 7.262, 20.757], [0.059, 9.516, 11.382], [8.085, 5.845, 21.239], [10.173, 8.438, 16.705], [2.833, 4.732, 20.955], [8.086, 0.594, 21.243], [4.588, 9.653, 22.768], [8.085, 9.655, 22.769], [1.088, 9.658, 22.773], [4.689, 4.927, 17.415], [5.612, 1.688, 16.863], [4.705, 3.463, 18.876], [9.836, 3.624, 14.374], [4.018, 2.402, 15.239], [4.489, 6.108, 19.145], [4.713, 4.57, 15.268], [9.164, 10.339, 12.701], [5.577, 4.92, 13.278], [4.149, 7.168, 15.243], [1.326, 0.007, 15.287]]}, "structure_after_r2SCAN": {"cell_angstrom": [10.5, 10.5, 28.0], "elements": "Si Si Si O O Si O Si O O O O O Si O Si O Si O O O Si O O Si O O O O O Si Si Si O Si Si O Si O O O O Si O Si O O O O O Si Si O O O Si Si O O O Si O O Si O O O O O O O O O O Hf O Hf Hf Hf O O Hf O O O O O O Hf Hf O Hf Hf O O Hf Hf O O Hf Hf Hf O O O Hf O Hf O Hf Hf O O O O O Hf O O Hf O O O O O O O O O O Hf O O O O O Hf O O Hf O O O Hf O O O Gd O O Gd Gd Gd O", "tags": "0111111110000101010111011111001000110011111001111100000000010000100101112111222211211221122121221212212121112212111211221111212112112221212222211111111111", "positions_angstrom": [[6.223, 4.49, 6.595], [6.152, 4.363, 9.674], [8.372, 2.866, 11.05], [2.575, 2.731, 11.386], [10.213, 5.58, 17.013], [1.056, 5.664, 10.905], [0.975, 4.859, 9.502], [7.991, 7.246, 13.54], [0.276, 4.935, 12.131], [4.187, 0.811, 5.945], [7.568, 8.087, 6.046], [6.368, 3.982, 8.123], [7.666, 4.291, 5.847], [8.817, 4.914, 17.657], [9.73, 7.758, 7.528], [2.051, 1.886, 12.676], [4.166, 2.169, 8.139], [3.177, 10.093, 14.011], [9.373, 4.705, 7.782], [1.722, 8.64, 18.465], [3.094, 0.625, 12.754], [4.207, 2.684, 11.186], [4.89, 8.663, 6.4], [6.277, 6.779, 16.618], [9.552, 4.613, 13.151], [5.027, 7.15, 11.461], [7.847, 7.425, 11.908], [6.953, 3.182, 10.376], [3.679, 10.112, 8.238], [10.27, 10.38, 7.255], [6.933, 9.468, 9.013], [9.988, 9.17, 8.269], [6.169, 7.696, 6.855], [6.127, 0.39, 8.42], [6.529, 7.381, 10.896], [3.435, 7.088, 11.953], [9.416, 6.224, 5.498], [9.2, 7.764, 5.993], [9.542, 3.225, 9.988], [2.609, 5.843, 11.262], [8.301, 4.006, 12.267], [0.504, 1.46, 12.8], [1.192, 8.565, 10.49], [8.571, 9.499, 8.946], [10.389, 3.931, 8.794], [6.562, 9.025, 10.532], [8.298, 1.368, 11.539], [6.672, 5.852, 10.168], [0.413, 7.121, 10.628], [2.235, 2.631, 14.142], [9.216, 4.729, 6.152], [3.746, 9.859, 6.618], [6.428, 7.874, 8.479], [5.076, 3.48, 5.99], [2.205, 9.547, 6.078], [0.645, 10.102, 5.922], [0.906, 2.618, 6.252], [0.977, 9.071, 8.889], [0.717, 1.18, 5.45], [4.677, 4.058, 10.357], [3.995, 2.358, 6.519], [5.842, 6.102, 6.557], [2.51, 2.918, 6.127], [4.596, 0.791, 8.901], [4.556, 1.26, 10.441], [0.59, 2.769, 7.872], [10.373, 3.712, 5.576], [2.72, 8.309, 11.041], [10.183, 8.895, 5.227], [8.959, 5.975, 13.81], [4.871, 2.858, 12.667], [3.271, 8.564, 13.552], [10.468, 4.841, 20.546], [3.436, 1.023, 16.849], [10.828, 1.879, 14.892], [6.994, 9.414, 16.578], [1.719, 0.706, 20.839], [6.968, 8.615, 21.936], [3.464, 3.368, 21.938], [6.968, 10.088, 20.547], [9.123, 3.536, 18.438], [10.526, 2.042, 18.267], [6.967, 2.116, 20.354], [1.737, 0.884, 18.696], [8.631, 8.576, 14.23], [5.216, 2.071, 22.311], [1.717, 2.076, 22.311], [5.281, 0.985, 18.728], [7.039, 2.39, 18.204], [10.467, 3.37, 21.939], [3.469, 10.091, 20.553], [10.526, 7.482, 18.129], [6.964, 3.367, 21.938], [9.264, 0.579, 14.672], [1.718, 7.324, 22.312], [10.47, 8.619, 21.94], [5.229, 10.354, 16.952], [3.468, 2.119, 20.353], [10.493, 0.59, 16.784], [5.217, 0.704, 20.838], [5.215, 5.953, 20.832], [9.015, 9.597, 16.055], [6.97, 7.365, 20.349], [3.493, 6.2, 16.651], [8.713, 2.072, 22.31], [1.808, 10.059, 17.006], [6.46, 6.922, 13.915], [3.576, 2.366, 18.33], [8.718, 7.322, 22.305], [1.717, 5.958, 20.836], [6.903, 7.798, 18.175], [1.713, 4.518, 22.365], [8.641, 1.095, 18.652], [1.819, 3.48, 18.682], [3.82, 6.196, 13.341], [5.216, 4.513, 22.36], [1.781, 4.683, 17.164], [1.745, 6.155, 18.618], [10.473, 2.121, 20.355], [3.468, 8.617, 21.938], [4.605, -0.048, 14.807], [7.385, 4.356, 17.065], [8.835, 8.584, 18.005], [3.55, 8.891, 16.628], [8.716, 4.514, 22.361], [8.526, 6.169, 18.678], [10.47, 10.091, 20.552], [5.209, 8.832, 18.45], [3.514, 3.676, 16.702], [6.966, 4.838, 20.546], [3.523, 7.546, 18.255], [0.666, 3.04, 16.546], [5.219, 7.32, 22.305], [3.466, 7.368, 20.352], [10.478, 7.37, 20.352], [0.414, 9.593, 11.398], [8.716, 5.953, 20.834], [10.766, 8.544, 16.394], [3.464, 4.841, 20.55], [8.717, 0.703, 20.838], [5.22, 9.761, 22.363], [8.716, 9.763, 22.364], [1.72, 9.767, 22.368], [5.326, 4.974, 16.992], [6.22, 1.656, 16.495], [5.32, 3.523, 18.451], [9.936, 3.554, 14.275], [4.406, 2.358, 14.912], [5.144, 6.222, 18.747], [5.446, 4.364, 15.014], [9.341, 10.359, 12.538], [5.688, 4.958, 12.952], [4.612, 7.516, 14.986], [1.853, -0.008, 14.941]]}, "run_times": ["melt and quench of 2 cells with the learned potential PET-MAD, 64 runs (154 atoms): 1,945 to 4,539 s each on 4 vCPUs (AMD EPYC, Intel Xeon).", "r²SCAN relaxation in VASP, 128 runs (154 atoms): 628 to 22,147 s each on 16 vCPUs (AMD EPYC, Intel Xeon).", "HSE06 single point in VASP, 4 runs (154 atoms): 990 to 1,889 s each on 16 vCPUs (AMD EPYC)."]}